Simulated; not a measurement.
{"reaction": "MoO2Cl2(NHMe2) → MoO2Cl2 + HNMe2", "what": "Loss of NHMe2 from dichloro(dimethylamine)dioxomolybdenum as a neutral molecule, in the gas", "ligands": {"NHMe2": "dimethylamine"}, "about": "Each species is calculated as one uncharged molecule in vacuum, in its lowest form found, whatever its form in a real solid, liquid or vapour. Molecules are chosen to fill series, and some have never been made.", "series": ["Loss of L from MoO2Cl2L as a neutral molecule, in the gas"], "method": {"program": "The DFT code, in Gaussian basis sets, with all electrons and scalar relativity (X2C).", "structures": "Shapes, conformers and spins were searched with the learned potential OrbMol-v2. The lowest few of each spin were then relaxed in PBE0-D3(BJ), which also gave the harmonic vibrations. That used x2c-TZVPPall on C and H, and the energies' basis on other atoms.", "energies": "Single points on those structures, each with a search for lower electronic states, in x2c-TZVPPall (quadruple zeta from K on) with added diffuse functions, and with no counterpoise correction. Open shells are unrestricted, and so is a singlet where that lowers it. Each species has the spin that is lowest in ωB97M-V, which is the main method. ωB97M(2) is a double hybrid.", "CCSD(T)": "On restricted Hartree–Fock orbitals, in x2c-TZVPPall, plus MP2's change on going to x2c-QZVPPall with added diffuse functions. Hf to Hg instead have cc-pwCVTZ-PP and cc-pwCVQZ-PP, with core potentials. The valence is correlated, with any shells just under it, and the rest is frozen. It isn't extrapolated to a complete basis.", "thermal_terms": "An ideal gas at 1 bar, of rigid rotors with PBE0-D3(BJ)'s unscaled harmonic vibrations. The entropy of modes under about 100 cm⁻¹ is damped by Grimme's formula. Only one conformer counts, so entropies and free energies of floppy molecules are rough. All the methods share these terms, and the spin–orbit shift.", "charges_and_bond_orders": "Intrinsic charges and spin populations come from the DFT code's own form of intrinsic atomic orbitals, and bond orders are Wiberg–Mayer indices in similar orbitals.", "spin_orbit_coupling": "Its shift is that of self-consistent two-component PBE0, in a triple-zeta basis with spin–orbit core potentials on heavy atoms. A light degenerate radical has its first-order lowering instead, and a free F, Cl or Br atom has its hydride's shift plus that lowering (an atom's from the DFT code's built-in PBE atom)."}, "check_against_measurements": "On 25 measured binding enthalpies of neutral ligands (mostly CO on transition metals, and amines and ethers on group 13), ωB97M-V is off by a mean of 13 kJ/mol (12%), and misses the marks that were set beforehand. Its changes between like molecules are 52% off, and 23 of the 27 clear ones have the right sign. The other methods' mean errors are PBE0-D3(BJ) 14% (a miss), r²SCAN-D4 17% (a miss), ωB97M(2) 27% (a miss), CCSD(T) 9.9% on 18. CCSD(T)'s leaves out 2 cases with a free Cu atom or opposed spins, withheld by a rule made after this check showed that such values can be far off.", "check_of_the_search": "Of 139 random reactions that were searched again, with 2.5 times the effort and other random starts, 0 of 263 species and 2 of 32 saddles came out over 4 kJ/mol lower. The largest fall in a barrier was 41 kJ/mol (13%). The reaction enthalpies moved by a mean of 0.1 kJ/mol (0.04%). That leaves out 1 whose repeat hadn't ended.", "products_less_reactants": {"enthalpy_at_298_K_kJ_per_mol": {"ωB97M-V": 90.5, "PBE0-D3(BJ)": 88.5, "r²SCAN-D4": 88.6, "ωB97M(2)": 95.8, "CCSD(T)": 99.4}, "agreement": "The 5 values agree on its sign. They span 11 kJ/mol, or 12% of ωB97M-V's.", "its_parts_kJ_per_mol": {"ωB97M-V electronic energy": 100.2, "spin–orbit shift": 0.0, "PBE0-D3(BJ) zero-point energy": -10.8, "heating to 298 K": 1.1}, "PBE0-D3(BJ)_entropy_at_298_K_J_per_mol_K": 173, "ωB97M-V_Gibbs_energy_at_1_bar_kJ_per_mol": {"298 K": 39, "500 K": 3, "700 K": -32}, "D3(BJ)_dispersion's_part_of_PBE0's_value_kJ_per_mol": 20.7}, "the_broken_bond_in_PBE0-D3(BJ)": {"ligand": "NHMe2", "distances_Å": {"Mo–N": 2.31}, "bond_order": 0.34, "relaxed_force_constant_N_per_m": 98, "ligand's_intrinsic_charge_e": 0.25, "ligand's_Bader_charge_e": 0.19, "electronic_energy_to_part_the_unrelaxed_fragments_kJ_per_mol": 162, "their_relaxation_afterwards_kJ_per_mol": {"the rest": -60, "the ligand": -3}}, "ceilings_on_the_rate": {"method": "A rough ceiling, as no path was searched: the equilibrium constant, times the rate at which the two products would rejoin if every collision of hard spheres 5 Å across did so, and at most kT/h. A barrier to rejoining, a change of spin or the need to line up makes the real rate lower, perhaps by powers of ten. It's the forward rate alone, in the high-pressure limit, so a small molecule at a reactor's pressure can be far slower, and a surface far faster. The rates aren't checked against measurements, and an error of 10 kJ/mol changes one 8-fold at 300 °C. The methods share their entropies, whose error can be tenfold too, and isn't in the spread.", "200 °C": {"log10_of_the_rate_per_s": {"ωB97M-V": 8.9, "PBE0-D3(BJ)": 9.2, "r²SCAN-D4": 9.1, "ωB97M(2)": 8.4, "CCSD(T)": 8.0}, "spread_across_methods_in_powers_of_ten": 1.2, "in_ωB97M-V": {"set_by": "the products' parting", "ΔH_kJ_per_mol": 88, "log10_of_the_prefactor_of_exp(−ΔH/RT)_per_s": 18.7}}, "300 °C": {"log10_of_the_rate_per_s": {"ωB97M-V": 10.7, "PBE0-D3(BJ)": 10.8, "r²SCAN-D4": 10.8, "ωB97M(2)": 10.2, "CCSD(T)": 9.8}, "spread_across_methods_in_powers_of_ten": 1.0, "in_ωB97M-V": {"set_by": "the products' parting", "ΔH_kJ_per_mol": 87, "log10_of_the_prefactor_of_exp(−ΔH/RT)_per_s": 18.6}}, "400 °C": {"log10_of_the_rate_per_s": {"ωB97M-V": 11.8, "PBE0-D3(BJ)": 12.0, "r²SCAN-D4": 12.0, "ωB97M(2)": 11.4, "CCSD(T)": 11.2}, "spread_across_methods_in_powers_of_ten": 0.8, "in_ωB97M-V": {"set_by": "the products' parting", "ΔH_kJ_per_mol": 85, "log10_of_the_prefactor_of_exp(−ΔH/RT)_per_s": 18.5}}}, "species": [{"species": "MoO2Cl2(NHMe2)", "name": "dichloro(dimethylamine)dioxomolybdenum", "formula": "C2H7Cl2MoNO2", "spin": "singlet", "starts_relaxed": {"by the learned potential": 40, "by DFT, until clearly higher": 4}, "in_PBE0-D3(BJ)": {"bonds_to_the_centre": [{"ligand": "O", "count": 2, "distances_Å": {"Mo–O": 1.674}, "bond_order": 1.82, "relaxed_force_constant_N_per_m": 807, "ligand's_intrinsic_charge_e": -0.51}, {"ligand": "Cl", "count": 1, "distances_Å": {"Mo–Cl": 2.283}, "bond_order": 0.79, "relaxed_force_constant_N_per_m": 239, "ligand's_intrinsic_charge_e": -0.37}, {"ligand": "Cl", "count": 1, "distances_Å": {"Mo–Cl": 2.345}, "bond_order": 0.66, "relaxed_force_constant_N_per_m": 174, "ligand's_intrinsic_charge_e": -0.46}, {"ligand": "NHMe2", "count": 1, "distances_Å": {"Mo–N": 2.31}, "bond_order": 0.34, "relaxed_force_constant_N_per_m": 98, "ligand's_intrinsic_charge_e": 0.25}], "angles_degrees": {"Cl–Mo–Cl": [90], "Cl–Mo–N": [77, 167], "Cl–Mo–O": [103, 104, 119, 125], "N–Mo–O": [83, 85], "O–Mo–O": [110]}, "centre's_charge_e": {"intrinsic": 1.59, "Bader": 2.52}, "dipole_moment_D": 5.71, "highest_filled_level_eV": -8.59, "orbital_gap_eV": 5.35, "zero_point_energy_kJ_per_mol": 278.5, "entropy_at_298_K_J_per_mol_K": 437, "strongest_harmonic_infrared_bands_[cm⁻¹,km/mol]": [[389, 106], [414, 83], [1002, 161], [1046, 136], [3053, 69]], "atoms_Å": "Mo 0.000 0.000 0.000; O 1.349 -0.986 0.106; O -1.258 -0.844 -0.704; Cl -0.644 0.202 2.181; Cl 0.064 2.335 -0.207; C 2.162 0.717 -2.212; N 0.755 0.305 -2.162; C 0.525 -0.880 -2.996; H 2.294 1.633 -1.639; H 2.478 0.886 -3.244; H 2.771 -0.071 -1.772; H 0.188 1.073 -2.505; H 1.065 -1.722 -2.566; H -0.536 -1.116 -3.009; H 0.883 -0.708 -4.015"}}, {"species": "MoO2Cl2", "name": "dichlorodioxomolybdenum", "formula": "Cl2MoO2", "spin": "singlet", "starts_relaxed": {"by the learned potential": 16, "by DFT, until clearly higher": 3}, "in_PBE0-D3(BJ)": {"bonds_to_the_centre": [{"ligand": "O", "count": 2, "distances_Å": {"Mo–O": 1.66}, "bond_order": 1.88, "relaxed_force_constant_N_per_m": 878, "ligand's_intrinsic_charge_e": -0.46}, {"ligand": "Cl", "count": 2, "distances_Å": {"Mo–Cl": 2.246}, "bond_order": 0.85, "relaxed_force_constant_N_per_m": 282, "ligand's_intrinsic_charge_e": -0.33}], "angles_degrees": {"Cl–Mo–Cl": [111], "Cl–Mo–O": [110], "O–Mo–O": [107]}, "centre's_charge_e": {"intrinsic": 1.57, "Bader": 2.49}, "dipole_moment_D": 1.17, "highest_filled_level_eV": -9.98, "orbital_gap_eV": 6.18, "zero_point_energy_kJ_per_mol": 24.6, "entropy_at_298_K_J_per_mol_K": 338, "strongest_harmonic_infrared_bands_[cm⁻¹,km/mol]": [[243, 3], [447, 30], [462, 118], [1036, 182], [1073, 121]], "atoms_Å": "Mo 0.000 0.000 0.000; O -0.266 -1.165 -1.152; O -1.480 0.655 0.369; Cl 0.886 -0.942 1.836; Cl 1.343 1.594 -0.836"}}, {"species": "HNMe2", "name": "dimethylamine", "formula": "C2H7N", "smiles": "CNC", "spin": "singlet"}], "run_times": ["search over shapes, conformers and spins, with the learned potential OrbMol-v2, 3 runs (5 to 15 atoms): 15 to 95 s each on 4 vCPUs (AMD EPYC).", "PBE0-D3(BJ) relaxations and vibrations, in the DFT code (15 atoms): 260 s on 8 vCPUs (AMD EPYC).", "single points in four functionals, with PBE0's charges and bond orders, in the DFT code (15 atoms): 95 s on 8 vCPUs (AMD EPYC).", "PBE0-D3(BJ) relaxations and vibrations, in the DFT code, 2 runs (5 to 10 atoms): 17 to 180 s each on 4 vCPUs (AMD EPYC).", "single points in four functionals, with PBE0's charges and bond orders, in the DFT code, 2 runs (5 to 10 atoms): 28 to 33 s each on 4 vCPUs (AMD EPYC).", "PBE0 single points without and with spin–orbit coupling, in the DFT code (15 atoms): 14 s on 8 vCPUs (AMD EPYC).", "CCSD(T) in a triple-zeta basis, and MP2 in a quadruple-zeta one, in the DFT code (15 atoms): 432 s on 16 vCPUs (AMD EPYC).", "PBE0 single points without and with spin–orbit coupling, in the DFT code, 2 runs (5 to 10 atoms): 4 to 7 s each on 4 vCPUs (AMD EPYC).", "CCSD(T) in a triple-zeta basis, and MP2 in a quadruple-zeta one, in the DFT code, 2 runs (5 to 10 atoms): 11 to 23 s each on 8 vCPUs (AMD EPYC).", "PBE0-D3(BJ) single points of the two unrelaxed fragments, in the DFT code (5 atoms): 11 s on 4 vCPUs (AMD EPYC)."]}